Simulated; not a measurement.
{"subject": "A step of wet etching: the Si–O bond of Si(CH₃)₃–OSi(OH)₃, attacked in water by water, helped by NH₃, with 3 further water molecules", "context": "The cluster is a free molecule that stands for one site of a silylated oxide or low-k film, with no lattice to hold it. The etchant is met in ammonia and the SC-1 clean. Clusters and etchants are crossed systematically, so this needn't be a workable etch, and one step's rate isn't a film's etch rate.", "cluster_smiles": "C[Si:1](C)(C)[O:2][Si](O)(O)O", "etchant_smiles": "[OH2:3].N", "numbered_atoms": "1 is the centre, 2 leaves it, and 3 or an atom like it attacks. Protons on N, O, S and halogens are free to move, so the names are of the starting forms.", "total_charge": 0, "method": {"search": "A learned potential (OrbMol-v2), with a correction for the solvent that we fitted to DFT, searched at random for the complexes, intermediates and saddles, with protons passing directly or by way of the other molecules. It kept only paths on which the named etchant breaks the named bond, though a water may bind the centre too, and which leave the cluster's other bonds whole. So an attack by another of the molecules, on another bond or on a capping group may be faster. Most of that search ran on a quicker network that we taught to copy the potential, which then refined the lowest. All structures are closed shells, so no path by way of radicals, or of the solid's own electrons and holes, was searched.", "structures_and_vibrations": "B3LYP-D4 in PySCF, in a C-PCM continuum of water with SMD's radii (but at least 2 Å for metals), then converged the lowest candidates, followed each saddle downhill to both its ends by relaxations in short steps, and gave the vibrations, by differences of its forces. Its basis is def2-SVP on H to F, and def2-TZVP on heavier atoms without the main groups' f functions, with diffuse functions on N, chalcogens and halogens. Every structure, vibration and energy here is from DFT or beyond. ", "energies": "Final energies are single points by PySCF, in the def2-TZVPD basis with density fitting, in SMD's continuum of water at 25 °C, with SMD18's radii for Br and I and at least 2 Å for each metal. Elements past Kr have def2's scalar-relativistic core potentials, and there is no other relativity, no spin–orbit coupling and no counterpoise correction. The second continuum is C-PCM, with 1.2 times the van der Waals radii (1.32 Å for H, and at least 2.4 Å for metals) and no surface tensions. The values in a vacuum are on the same structures. There most ions with two or more negative charges don't bind their last electrons, which only the basis holds in. CCSD(T) is a composite estimate of its basis limit in a vacuum, with ωB97M-V's solvation energy added: Hartree–Fock in quadruple zeta, MP2's correlation extrapolated from triple and quadruple zeta (both by PySCF), and Psi4's DLPNO-CCSD(T) less its local MP2 in triple zeta, with its normal cut-offs, but for a tight one on pairs and looser ones on triples. The bases are jun-cc-pV(n+d)Z for H, B to F and Al to Cl, cc-pwCVnZ for the d block, and aug-cc-pwCVnZ less its highest diffuse shell for the heavier p block, with core potentials from Cu on. The d block's outer cores and the heavier p block's d shells are correlated, and other cores are frozen. On 14 small reactions of ours, the local approximation was 0.014 eV (0.6% of their mean size) from canonical CCSD(T) on average, and at most 0.04 eV (3%), and bound every complex a little too weakly.", "charges_and_bond_orders": "Charges, Wiberg's bond orders (both in intrinsic atomic orbitals) and frontier levels are ωB97M-V's in SMD. Atoms are numbered by their lines in that point's own structure, and angles are in degrees.", "free_energies": "A free energy adds to each method's energy the zero-point and thermal terms of a rigid rotor and harmonic oscillator, with Grimme's free-rotor entropy for soft modes, at 1 mol/L. Each state is the lowest arrangement that was found for it, with no symmetry number or entropy of conformers, so values are for one bond. Changes of conformer and of hydrogen bonds, the moves of protons away from an intermediate's centre or within the reactants' and products' complexes, and a metal's uptake of water are all taken to be fast.", "barriers_and_rates": "The barrier is the largest rise in free energy along the path, from the separate reactants, their complex, or any intermediate that is reached before that rise's top. B3LYP-D4, with estimated thermal terms, judges which minima off the path are so reached. But where such a minimum seemed deep enough to raise the barrier, and its way in lay within about 30 kJ/mol of that top, ωB97M-V at 25 °C settles it for all methods. Every method's barrier is along the path that is lowest by ωB97M-V, which needn't be its own lowest. Rates are Eyring's, with no tunnelling or recrossing. The continuum is that of pure water at 25 °C at every temperature, which is a rough stand-in for a hot or concentrated bath, and its own entropy is counted in the energy. Bringing molecules together costs a gas's entropy here, so a barrier from the separate reactants probably grows too fast with temperature, by roughly 15 kJ/mol in 100 K, and these rates give no reliable activation energy."}, "known_errors": "These calculations missed their check against measurements, in every method. On 31 measured rates of molecules in water, ωB97M-V's barriers are 13 kJ/mol (17%) off on average, which is over a hundredfold in rate. It orders 49 of 53 clearly different pairs of molecules' rates rightly, but its differences are about as far off as the measured ones are large. Against 19 etch rates of Si, Ge and their compounds, each taken as one site's barrier, it's 27 kJ/mol (30%) off, and orders only 16 of 21 clear pairs rightly, so it doesn't predict selectivities. Its 22 activation energies are 30 kJ/mol (51%) too low on average. No molecule tested an oxidation, fluoride's attack on Si, or any bond of Si or Ge but Si–O, and nothing tested HfO₂, ZrO₂, a low-k film or any III–V compound but AlN. For Si–O bonds, ωB97M-V's barriers are 13 kJ/mol (19%) too high on average for four methylsiloxanes with H₃O⁺ and OH⁻, but 30 (30%) too low against six etch rates of silica. Water's own path also runs in such a bath, so a barrier above water's doesn't mean that this etchant slows the step. In our own tests, three new searches in place of the one, with an earlier and less thorough way of following them up, moved 102 barriers by 4 kJ/mol (6%) on average, 13 of them by over 10, and by at most 26. Converging and vibrating the structures again in a triple-zeta basis on every atom moved 21 smaller cases' barriers by 1.2 kJ/mol (1.4%) on average, and by at most 4. The forces leave out the grid's response. Adding it, on a finer grid, moved 34 structures' free energies by 0.3 kJ/mol on average (0.4% of a typical barrier), and by at most 3.", "separate_reactants": {"about": "The zero of every level is the cluster alone at 1 mol/L, and the etchant together with its waters at 1 mol/L, each in the continuum.", "cluster": {"centre": "Si2", "centre's_charge": 1.6, "centre's_neighbours": [{"atoms": "Si2–O5", "group": "O(Si), which leaves", "length_ang": 1.676, "bond_order": 0.69, "charge": -1.01, "hydrogen_bonds_accepted": 0}, {"atoms": "Si2–C1", "group": "CH₃", "length_ang": 1.861, "bond_order": 0.84, "charge": -0.91, "angle_from_the_leaving_atom": 106}, {"atoms": "Si2–C3", "group": "CH₃", "length_ang": 1.864, "bond_order": 0.83, "charge": -0.92, "angle_from_the_leaving_atom": 108}, {"atoms": "Si2–C4", "group": "CH₃", "length_ang": 1.864, "bond_order": 0.83, "charge": -0.92, "angle_from_the_leaving_atom": 108}], "highest_filled_eV": -10.325, "lowest_empty_eV": 0.655, "imaginary_modes_counted_as_real_per_cm": ["32i"]}, "etchant_with_its_waters": {"molecules": "NH₃ + 4 H₂O", "highest_filled_eV": -10.638, "imaginary_modes_counted_as_real_per_cm": ["34i"]}}, "mechanism": "direct: no adduct of the new group was found to lie on the path", "lowest_path_found": [{"point": "the reactants' complex", "molecules": "Si₂C₃H₁₁O₄⁻ + NH₄⁺ + 4 H₂O", "free_energy_at_25_C_kJ_per_mol": {"ωB97M-V": 17.0, "PBE0-D3(BJ)": 6.0, "r²SCAN-D4": 1.7, "LC-ωPBE-D3(BJ)": 11.7, "ωB97M-V in C-PCM": 24.3}, "energy_without_thermal_terms_by_ωB97M-V_kJ_per_mol": -54.6, "centre": "Si2", "centre's_charge": 1.59, "centre's_neighbours": [{"atoms": "Si2–O5", "group": "O(Si), which leaves", "length_ang": 1.663, "bond_order": 0.72, "charge": -1.01, "hydrogen_bonds_accepted": 0}, {"atoms": "Si2–C1", "group": "CH₃", "length_ang": 1.867, "bond_order": 0.82, "charge": -0.91, "angle_from_the_leaving_atom": 109}, {"atoms": "Si2–C3", "group": "CH₃", "length_ang": 1.864, "bond_order": 0.83, "charge": -0.91, "angle_from_the_leaving_atom": 107}, {"atoms": "Si2–C4", "group": "CH₃", "length_ang": 1.868, "bond_order": 0.82, "charge": -0.91, "angle_from_the_leaving_atom": 109}], "imaginary_modes_counted_as_real_per_cm": ["44i"]}, {"point": "saddle 1", "what": "Between the two ends of its descents, Si2–O10 forms, Si2–O5 breaks and H27 moves from O10 to N11.", "unstable_mode_per_cm": "708i", "that_mode_mostly_changes": ["O10–H27", "N11–H27"], "free_energy_at_25_C_kJ_per_mol": {"ωB97M-V": 89.9, "PBE0-D3(BJ)": 92.2, "r²SCAN-D4": 82.2, "LC-ωPBE-D3(BJ)": 90.5, "ωB97M-V in C-PCM": 100.9}, "energy_without_thermal_terms_by_ωB97M-V_kJ_per_mol": 26.8, "centre": "Si2", "centre's_charge": 1.5, "centre's_neighbours": [{"atoms": "Si2–O5", "group": "O(Si), which leaves", "length_ang": 1.927, "bond_order": 0.41, "charge": -1.01, "hydrogen_bonds_accepted": 2}, {"atoms": "Si2–C1", "group": "CH₃", "length_ang": 1.889, "bond_order": 0.83, "charge": -0.87, "angle_from_the_leaving_atom": 90}, {"atoms": "Si2–C3", "group": "CH₃", "length_ang": 1.888, "bond_order": 0.83, "charge": -0.88, "angle_from_the_leaving_atom": 93}, {"atoms": "Si2–C4", "group": "CH₃", "length_ang": 1.886, "bond_order": 0.83, "charge": -0.88, "angle_from_the_leaving_atom": 93}, {"atoms": "Si2–O10", "group": "OH", "length_ang": 1.977, "bond_order": 0.38, "charge": -0.83, "hydrogen_bonds_accepted": 1, "angle_from_the_leaving_atom": 177}], "other_changing_bonds": [{"atoms": "O10–H27", "length_ang": 1.279, "bond_order": 0.37}, {"atoms": "N11–H27", "length_ang": 1.23, "bond_order": 0.5}]}, {"point": "the products' complex", "molecules": "SiC₃H₁₀O + SiH₃O₄⁻ + NH₄⁺ + 3 H₂O", "free_energy_at_25_C_kJ_per_mol": {"ωB97M-V": 27.6, "PBE0-D3(BJ)": 17.4, "r²SCAN-D4": 11.8, "LC-ωPBE-D3(BJ)": 24.3, "ωB97M-V in C-PCM": 35.4}, "energy_without_thermal_terms_by_ωB97M-V_kJ_per_mol": -40.7, "centre": "Si2", "centre's_charge": 1.59, "centre's_neighbours": [{"atoms": "Si2–O5", "group": "OH(Si), which leaves", "length_ang": 6.179, "bond_order": 0, "charge": -0.93, "hydrogen_bonds_accepted": 0}, {"atoms": "Si2–C1", "group": "CH₃", "length_ang": 1.868, "bond_order": 0.82, "charge": -0.92}, {"atoms": "Si2–C3", "group": "CH₃", "length_ang": 1.869, "bond_order": 0.82, "charge": -0.91}, {"atoms": "Si2–C4", "group": "CH₃", "length_ang": 1.865, "bond_order": 0.84, "charge": -0.91}, {"atoms": "Si2–O10", "group": "OH", "length_ang": 1.675, "bond_order": 0.74, "charge": -0.91, "hydrogen_bonds_accepted": 1}]}], "barrier": {"at_25_C_kJ_per_mol": {"ωB97M-V": 89.9, "PBE0-D3(BJ)": 92.2, "r²SCAN-D4": 82.2, "LC-ωPBE-D3(BJ)": 90.5, "ωB97M-V in C-PCM": 100.9}, "range_over_the_methods_kJ_per_mol": 18.7, "that_range_as_percent_of_ωB97M-V's_barrier": 21, "by_ωB97M-V_it_runs": "from the separate reactants to saddle 1", "its_parts_by_ωB97M-V_kJ_per_mol": {"energy_in_a_vacuum": 61.3, "the_continuum": -34.4, "zero_point_energy": 5.4, "thermal_enthalpy": -2.0, "minus_T_times_entropy": 59.7}, "the_same_rise_by_the_structures'_B3LYP-D4_kJ_per_mol": 99.9}, "rates": [{"celsius": 25, "barrier_by_ωB97M-V_kJ_per_mol": 89.9, "log10_of_the_rate_per_second_with_1_mol_per_L_of_etchant": {"ωB97M-V": -3.0, "PBE0-D3(BJ)": -3.4, "r²SCAN-D4": -1.6, "LC-ωPBE-D3(BJ)": -3.1, "ωB97M-V in C-PCM": -4.9}, "log10_of_the_dilute_rate_constant_from_the_separate_reactants_by_ωB97M-V_L_per_mol_s": -3.0}, {"celsius": 80, "barrier_by_ωB97M-V_kJ_per_mol": 101.3, "log10_of_the_rate_per_second_with_1_mol_per_L_of_etchant": {"ωB97M-V": -2.1, "PBE0-D3(BJ)": -2.5, "r²SCAN-D4": -1.0, "LC-ωPBE-D3(BJ)": -2.2, "ωB97M-V in C-PCM": -3.7}}], "another_path": {"mechanism": "associative: the centre takes a new group, and the bond breaks afterwards", "points": ["the reactants' complex", {"point": "saddle 2", "what": "Between the two ends of its descents, Si2–O10 forms and H27 moves from O10 to N11.", "unstable_mode_per_cm": "534i", "that_mode_mostly_changes": ["O10–H27", "N11–H27"], "free_energy_at_25_C_kJ_per_mol": {"ωB97M-V": 90.8, "PBE0-D3(BJ)": 91.1, "r²SCAN-D4": 82.1, "LC-ωPBE-D3(BJ)": 92.6, "ωB97M-V in C-PCM": 100.4}, "energy_without_thermal_terms_by_ωB97M-V_kJ_per_mol": 21.0, "note": "By ωB97M-V, with the thermal terms, it lies under a neighbouring minimum, and so is no barrier from that side.", "centre": "Si2", "centre's_charge": 1.52, "centre's_neighbours": [{"atoms": "Si2–O5", "group": "O(Si), which leaves", "length_ang": 1.89, "bond_order": 0.43, "charge": -1.02, "hydrogen_bonds_accepted": 1}, {"atoms": "Si2–C1", "group": "CH₃", "length_ang": 1.891, "bond_order": 0.82, "charge": -0.88, "angle_from_the_leaving_atom": 92}, {"atoms": "Si2–C3", "group": "CH₃", "length_ang": 1.89, "bond_order": 0.82, "charge": -0.87, "angle_from_the_leaving_atom": 90}, {"atoms": "Si2–C4", "group": "CH₃", "length_ang": 1.89, "bond_order": 0.83, "charge": -0.88, "angle_from_the_leaving_atom": 92}, {"atoms": "Si2–O10", "group": "OH", "length_ang": 1.984, "bond_order": 0.38, "charge": -0.85, "hydrogen_bonds_accepted": 1, "angle_from_the_leaving_atom": 177}], "other_changing_bonds": [{"atoms": "O10–H27", "length_ang": 1.313, "bond_order": 0.34}, {"atoms": "N11–H27", "length_ang": 1.205, "bond_order": 0.53}], "other_imaginary_modes_counted_as_real_per_cm": ["44i"]}, {"point": "intermediate 1", "what": "an adduct", "molecules": "Si₂C₃H₁₃O₅⁻ + NH₄⁺ + 3 H₂O", "free_energy_at_25_C_kJ_per_mol": {"ωB97M-V": 94.6, "PBE0-D3(BJ)": 97.7, "r²SCAN-D4": 90.7, "LC-ωPBE-D3(BJ)": 97.9, "ωB97M-V in C-PCM": 102.9}, "energy_without_thermal_terms_by_ωB97M-V_kJ_per_mol": 15.8, "centre": "Si2", "centre's_charge": 1.51, "centre's_neighbours": [{"atoms": "Si2–O5", "group": "O(Si), which leaves", "length_ang": 2.012, "bond_order": 0.35, "charge": -1.03, "hydrogen_bonds_accepted": 1}, {"atoms": "Si2–C1", "group": "CH₃", "length_ang": 1.894, "bond_order": 0.82, "charge": -0.88, "angle_from_the_leaving_atom": 88}, {"atoms": "Si2–C3", "group": "CH₃", "length_ang": 1.889, "bond_order": 0.82, "charge": -0.88, "angle_from_the_leaving_atom": 92}, {"atoms": "Si2–C4", "group": "CH₃", "length_ang": 1.896, "bond_order": 0.82, "charge": -0.87, "angle_from_the_leaving_atom": 86}, {"atoms": "Si2–O10", "group": "OH", "length_ang": 1.861, "bond_order": 0.48, "charge": -0.91, "hydrogen_bonds_accepted": 1, "angle_from_the_leaving_atom": 173}]}, {"point": "saddle 3", "what": "Between the two ends of its descents, Si2–O5 breaks.", "unstable_mode_per_cm": "75i", "that_mode_mostly_changes": ["Si2–O5"], "free_energy_at_25_C_kJ_per_mol": {"ωB97M-V": 97.5, "PBE0-D3(BJ)": 100.3, "r²SCAN-D4": 93.5, "LC-ωPBE-D3(BJ)": 101.2, "ωB97M-V in C-PCM": 106.4}, "energy_without_thermal_terms_by_ωB97M-V_kJ_per_mol": 18.9, "centre": "Si2", "centre's_charge": 1.52, "centre's_neighbours": [{"atoms": "Si2–O5", "group": "O(Si), which leaves", "length_ang": 2.2, "bond_order": 0.25, "charge": -1.04, "hydrogen_bonds_accepted": 1}, {"atoms": "Si2–C1", "group": "CH₃", "length_ang": 1.887, "bond_order": 0.83, "charge": -0.88, "angle_from_the_leaving_atom": 85}, {"atoms": "Si2–C3", "group": "CH₃", "length_ang": 1.883, "bond_order": 0.83, "charge": -0.88, "angle_from_the_leaving_atom": 89}, {"atoms": "Si2–C4", "group": "CH₃", "length_ang": 1.888, "bond_order": 0.83, "charge": -0.87, "angle_from_the_leaving_atom": 82}, {"atoms": "Si2–O10", "group": "OH", "length_ang": 1.809, "bond_order": 0.54, "charge": -0.91, "hydrogen_bonds_accepted": 1, "angle_from_the_leaving_atom": 173}], "other_imaginary_modes_counted_as_real_per_cm": ["20i"]}, "the products' complex"], "barrier_at_25_C_kJ_per_mol": {"ωB97M-V": 97.5, "PBE0-D3(BJ)": 100.3, "r²SCAN-D4": 93.5, "LC-ωPBE-D3(BJ)": 101.2, "ωB97M-V in C-PCM": 106.4}}, "net_reaction": {"about": "That bond's reaction with the neutral reagent, between separate molecules in the continuum with no explicit water, each at 1 mol/L but for water, which is pure. Against eight measured equilibria, ωB97M-V's net reactions are 28 kJ/mol (109%) too favourable for the four in which HF replaces a borate's OH, and 6 (47%) off on average for the rest.", "smiles": "C[Si](C)(C)O[Si](O)(O)O + O >> C[Si](C)(C)O + O[Si](O)(O)O", "free_energy_at_25_C_kJ_per_mol": {"ωB97M-V": 5.7, "PBE0-D3(BJ)": 6.3, "r²SCAN-D4": 4.5, "LC-ωPBE-D3(BJ)": 8.5, "CCSD(T)": 6.8, "ωB97M-V in C-PCM": 5.8}, "energy_without_thermal_terms_by_ωB97M-V_kJ_per_mol": 23.9}, "starts_in_the_search": 10987, "series": ["Si–OSi(OH)₃, with OH or CH₃ on the centre, in which what changes is the number of CH₃ groups on the centre", "Si(CH₃)₃–OSi(OH)₃ with each etchant"], "structures_ang": {"the separate cluster": ["C 0.528 1.488 2.069", "Si 0.647 0.422 0.548", "C 1.447 1.340 -0.864", "C 1.530 -1.180 0.903", "O -0.928 0.057 0.106", "Si -1.859 -0.747 -0.932", "O -2.754 -1.910 -0.203", "O -0.844 -1.360 -2.069", "O -3.027 0.198 -1.583", "H 0.018 0.955 2.888", "H -0.031 2.415 1.860", "H 1.535 1.771 2.421", "H 0.890 2.262 -1.099", "H 1.481 0.718 -1.773", "H 2.481 1.623 -0.605", "H 1.024 -1.739 1.708", "H 1.561 -1.822 0.007", "H 2.569 -0.990 1.221", "H -2.290 -2.606 0.285", "H -1.220 -1.874 -2.798", "H -2.757 0.979 -2.088"], "the reactants' complex": ["C 1.132 0.439 -3.319", "Si -0.184 1.050 -2.144", "C -0.794 2.740 -2.640", "C -1.595 -0.173 -2.078", "O 0.480 1.206 -0.627", "Si 1.113 0.342 0.614", "O 1.979 1.446 1.476", "O -0.043 -0.373 1.469", "O 2.212 -0.747 0.030", "O 1.027 -2.913 -1.189", "N -2.412 0.706 1.433", "O -0.902 -2.762 0.736", "O 2.611 0.643 4.022", "O 0.405 -0.960 4.000", "H 1.478 -0.568 -3.033", "H 0.739 0.383 -4.348", "H 2.005 1.112 -3.323", "H 0.034 3.468 -2.671", "H -1.257 2.709 -3.640", "H -1.549 3.112 -1.927", "H -2.411 0.184 -1.430", "H -2.012 -0.332 -3.087", "H -1.254 -1.148 -1.696", "H 2.264 1.175 2.383", "H -0.733 -3.369 1.471", "H 1.838 -1.535 -0.435", "H -2.390 1.599 0.931", "H 0.631 -2.598 -2.017", "H -1.405 0.260 1.453", "H -3.064 0.078 0.952", "H -2.753 0.870 2.386", "H 0.272 -2.958 -0.547", "H -0.576 -1.865 1.052", "H 1.845 0.020 4.126", "H 3.401 0.083 4.065", "H -0.325 -0.584 4.515", "H 0.195 -0.740 3.040"], "saddle 1": ["C 0.472 0.850 -1.591", "Si -0.792 -0.236 -0.702", "C -2.570 0.316 -0.386", "C -0.336 -2.007 -0.240", "O -0.187 0.455 0.992", "Si -0.047 1.961 1.550", "O -0.225 1.817 3.190", "O -1.155 3.015 0.932", "O 1.352 2.727 1.193", "O -1.370 -0.869 -2.483", "N 0.402 -2.040 -3.820", "O 3.622 1.411 1.880", "O 2.121 -0.846 1.779", "O -1.437 -1.141 2.925", "H 0.204 1.913 -1.471", "H 1.466 0.720 -1.135", "H 0.552 0.650 -2.668", "H -2.781 1.241 -0.949", "H -3.286 -0.444 -0.740", "H -2.780 0.509 0.676", "H -1.144 -2.694 -0.536", "H 0.565 -2.312 -0.800", "H -0.131 -2.157 0.828", "H -1.589 -0.550 3.677", "H -2.088 2.759 0.969", "H 2.208 2.287 1.430", "H -0.476 -1.474 -3.170", "H 3.190 0.519 1.871", "H 1.301 -1.985 -3.333", "H 0.515 -1.614 -4.744", "H 0.177 -3.031 -3.954", "H -0.097 2.618 3.718", "H 4.274 1.386 1.162", "H 1.929 -1.265 2.631", "H 1.262 -0.448 1.491", "H -0.994 -0.570 2.255", "H -2.127 -1.471 -2.427"], "the products' complex": ["C -1.460 -1.172 1.579", "Si 0.278 -0.730 2.102", "C 0.281 0.880 3.052", "C 1.044 -2.096 3.115", "O -0.367 0.689 -3.877", "Si -0.212 -0.255 -2.520", "O 0.259 0.692 -1.319", "O -1.638 -1.024 -2.208", "O 0.861 -1.441 -2.909", "O 1.247 -0.576 0.745", "N 1.998 2.623 -1.535", "O -1.592 2.266 -0.250", "O 1.829 -2.776 -0.720", "O -3.569 0.624 -1.165", "H -1.470 -2.094 0.975", "H -2.100 -1.335 2.462", "H -1.910 -0.366 0.978", "H 1.301 1.146 3.376", "H -0.354 0.806 3.951", "H -0.104 1.708 2.434", "H 0.476 -2.252 4.048", "H 2.084 -1.851 3.389", "H 1.052 -3.047 2.558", "H 0.865 -0.054 -0.031", "H -2.373 -0.462 -1.858", "H 1.225 -1.979 -2.162", "H -0.701 0.260 -4.678", "H -0.866 1.678 -0.614", "H 2.890 2.282 -1.908", "H 2.162 3.023 -0.604", "H 1.644 3.362 -2.152", "H -1.512 2.203 0.713", "H 1.275 1.803 -1.471", "H 1.693 -2.016 -0.096", "H 2.788 -2.910 -0.754", "H -2.943 1.301 -0.798", "H -4.078 1.090 -1.845"], "saddle 2": ["C -2.284 0.589 0.585", "Si -0.423 0.919 0.649", "C 0.781 -0.406 1.251", "C 0.169 2.657 0.202", "O -0.199 0.304 -1.124", "Si 0.725 0.604 -2.390", "O 0.421 2.022 -3.176", "O 2.307 0.592 -1.861", "O 0.538 -0.484 -3.601", "O -0.627 1.462 2.546", "N -1.561 -0.361 4.011", "O 0.965 -3.015 -2.643", "O -1.234 -2.226 -1.142", "O 3.062 -2.003 -1.090", "H -2.662 0.461 -0.440", "H -2.843 1.412 1.060", "H -2.525 -0.327 1.150", "H 0.470 -1.396 0.881", "H 0.892 -0.460 2.343", "H 1.775 -0.209 0.818", "H 0.134 3.366 1.042", "H -0.456 3.066 -0.609", "H 1.209 2.630 -0.167", "H 2.862 -2.101 -0.146", "H 2.981 0.877 -2.497", "H 0.708 -1.430 -3.363", "H -1.124 0.525 3.320", "H 1.724 -2.777 -2.060", "H -0.927 -0.572 4.786", "H -2.471 -0.101 4.405", "H -1.688 -1.215 3.460", "H 0.415 2.834 -2.648", "H 0.171 -2.908 -2.070", "H -0.912 -1.287 -1.140", "H -2.028 -2.216 -1.696", "H 2.857 -1.061 -1.286", "H -1.202 2.236 2.639"], "intermediate 1": ["C -2.048 0.741 0.025", "Si -0.256 1.144 0.489", "C 0.296 2.911 0.110", "C 1.013 -0.107 1.134", "O 0.274 0.500 -1.342", "Si 1.447 0.831 -2.367", "O 2.823 1.437 -1.660", "O 1.970 -0.470 -3.223", "O 0.897 1.937 -3.474", "O -0.735 1.526 2.246", "N -1.515 -0.838 3.271", "O 1.938 -2.859 -1.884", "O -0.586 -1.997 -1.286", "O -1.638 -2.738 1.152", "H -2.346 -0.239 0.432", "H -2.222 0.719 -1.060", "H -2.726 1.488 0.471", "H 1.311 3.086 0.510", "H -0.369 3.635 0.610", "H 0.306 3.153 -0.963", "H 1.159 -0.056 2.223", "H 1.985 0.067 0.648", "H 0.713 -1.135 0.876", "H -1.186 -3.567 1.373", "H 2.055 -1.329 -2.741", "H 1.539 2.279 -4.113", "H -1.233 0.132 2.905", "H 2.456 -2.852 -1.065", "H -0.842 -1.149 3.979", "H -2.444 -0.793 3.703", "H -1.534 -1.531 2.487", "H 2.721 2.217 -1.095", "H 1.006 -2.685 -1.603", "H -0.301 -1.032 -1.343", "H -1.216 -2.129 -2.010", "H -1.254 -2.461 0.283", "H -1.460 2.165 2.303"], "saddle 3": ["C -1.960 0.891 0.068", "Si -0.171 1.227 0.563", "C 0.493 2.903 0.024", "C 1.043 -0.103 1.130", "O 0.326 0.423 -1.423", "Si 1.531 0.664 -2.429", "O 1.916 -0.663 -3.330", "O 1.243 1.882 -3.525", "O 2.965 1.106 -1.716", "O -0.571 1.665 2.272", "N -1.484 -0.678 3.349", "O 1.645 -3.073 -2.023", "O -0.703 -1.948 -1.225", "O -1.711 -2.570 1.253", "H -2.306 -0.071 0.480", "H -2.117 0.870 -1.019", "H -2.607 1.674 0.499", "H 1.559 3.001 0.292", "H -0.043 3.711 0.549", "H 0.397 3.078 -1.057", "H 2.008 0.026 0.619", "H 0.680 -1.109 0.875", "H 1.222 -0.066 2.216", "H -1.339 -2.328 0.367", "H 0.349 1.921 -3.894", "H 2.939 1.853 -1.102", "H -1.159 0.267 2.984", "H 2.221 -3.151 -1.248", "H -0.819 -1.022 4.049", "H -2.405 -0.584 3.789", "H -1.545 -1.370 2.563", "H 1.893 -1.537 -2.870", "H 0.766 -2.787 -1.665", "H -0.331 -1.004 -1.326", "H -1.384 -2.039 -1.908", "H -1.299 -3.419 1.475", "H -1.242 2.359 2.345"]}, "run_times": ["search by a learned potential (OrbMol-v2) plus a model of solvation (37 atoms): 1,286 s on 32 vCPUs (AMD EPYC).", "convergence of saddles, with the descents to their ends, by B3LYP-D4 in C-PCM water, in PySCF, 3 runs (37 atoms): 1,071 to 1,176 s each on 16 vCPUs (AMD EPYC, Intel Xeon).", "relaxation of the lowest candidates by B3LYP-D4 in C-PCM water, in PySCF, 3 runs (37 atoms): 694 to 825 s each on 16 vCPUs (AMD EPYC, Intel Xeon).", "vibrations by B3LYP-D4 in C-PCM water, in PySCF, 6 runs (37 atoms): 943 to 1,502 s each on 32 vCPUs (AMD EPYC, Intel Xeon).", "search by a learned potential (OrbMol-v2) plus a model of solvation, 3 runs (15 to 21 atoms): 20 to 433 s each on 16 vCPUs (AMD EPYC, Intel Xeon).", "relaxation of the lowest candidates by B3LYP-D4 in C-PCM water, in PySCF (21 atoms): 327 s on 8 vCPUs (AMD EPYC).", "vibrations by B3LYP-D4 in C-PCM water, in PySCF (21 atoms): 338 s on 16 vCPUs (AMD EPYC).", "relaxation of the lowest candidates by B3LYP-D4 in C-PCM water, in PySCF, 4 runs (3 to 16 atoms): 17 to 155 s each on 4 vCPUs (AMD EPYC).", "vibrations by B3LYP-D4 in C-PCM water, in PySCF, 4 runs (3 to 16 atoms): 7 to 267 s each on 4 vCPUs (AMD EPYC).", "search by a learned potential (OrbMol-v2) plus a model of solvation, 2 runs (3 to 9 atoms): 10 to 208 s each on 4 vCPUs (AMD EPYC).", "def2-TZVPD single points in PySCF, in four functionals in SMD water, and in ωB97M-V also in C-PCM and a vacuum, 6 runs (37 atoms): 869 to 1,343 s each on 8 vCPUs (AMD EPYC, Intel Xeon).", "def2-TZVPD single points in PySCF, in four functionals in SMD water, and in ωB97M-V also in C-PCM and a vacuum, 5 runs (3 to 21 atoms): 18 to 441 s each on 4 vCPUs (AMD EPYC, Intel Xeon)."]}